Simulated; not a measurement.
{"formula": "NdCo2P2", "space_group": "I4/mmm", "property": "orbital make-up of the electronic states", "method": {"name": "r²SCAN, with Löwdin's projections of the states", "program": "our DFT code", "known_error": "In our tests on 61 crystals, our DFT code and VASP agreed within 0.05 eV on a centre and 1 point on a share nine times in ten, but another choice of orbitals often changes a share by 10 to 60% of itself, and typically moves a centre by 0.1 eV, or by 0.3 for an early metal's d and 0.7 for a metal's p."}, "notes": ["Our DFT code projects the states on free atoms' orbitals, made orthogonal by Löwdin's method, and our own script averages over energy, so counts and shares are approximate.", "A shell's centre is the mean energy of the middle 80% of its filled states, over all its element's atoms, and its marks are the means around their 10% and 90% points. Its count includes its share of the bonds, so a formally empty shell has one too.", "Energies are from the Fermi level, and states are counted down to −12 eV, or −17 for Nd 5d and P 3p. A shell may have gaps between its marks, so its centre is a mean and needn't be a level. Weight in a distant band can pull a mark far out, and the centre too.", "Densities of states are of both spins, and are converged to about 5%, except beside narrow peaks and in dips. Those at the Fermi level are averaged over about 0.1 eV, so beside a steep edge they take in its tail.", "The rest of the states lies in shells that aren't named, such as most elements' outer s, or in no orbital, as between the atoms. Most metals' empty p shells aren't projected on, so their neighbours' counts and shares take in part of that weight.", "The d shell of Nd is wide enough to take in part of the neighbours' states, so its weight in the filled states and at the Fermi level can be too high.", "The remaining notes are on the crystal's structure and ground state.", "Nd is calculated as trivalent, with its 4f electrons held in the core, so their moment and levels are left out. Its PAW file is pslibrary's, regenerated with an added f projector that was set by agreement with VASP.", "r²SCAN can give a metal moments that are too large, or that the real one lacks, and can choose the wrong order."], "caution": "The crystal's structure or ground state is in some doubt; see the notes after the results.", "values": {"filled_shells": {"Nd 5d": {"electrons_per_atom": 2.4, "centre_eV": null, "lower_mark_eV": null, "upper_mark_eV": -0.6}, "Co 3d": {"electrons_per_atom": 7.9, "centre_eV": -2.35, "lower_mark_eV": -4.8, "upper_mark_eV": -0.8}, "P 3p": {"electrons_per_atom": 3.6, "centre_eV": -4.87, "lower_mark_eV": -6.6, "upper_mark_eV": -2.2}}, "states_at_the_fermi_level_per_eV_per_atom": 0.37, "mean_states_per_eV_per_atom_in_ranges_from_the_fermi_level": {"−1.5 to 0 eV": 0.8, "−0.3 to 0 eV": 0.4, "0 to 0.3 eV": 0.37, "0 to 1.5 eV": 0.52}, "shares_at_the_fermi_level_percent": {"Co 3d": 49, "P 3p": 21, "Nd 5d": 19, "the rest": 11}, "states_at_the_fermi_level_per_eV_per_atom_of_its_element": {"Nd 5d": 0.36, "Co 3d": 0.45, "P 3p": 0.2}}, "structure": {"cell": {"a": 3.88, "c": 9.846}, "sites": [["Nd", "2a", 0, 0, 0], ["Co", "4d", 0, 0.5, 0.25], ["P", "4e", 0, 0, 0.361]], "relaxed_in": "r²SCAN", "starting_structure": "a calculated one from the Materials Project"}, "ground_state": {"method": "r²SCAN", "program": "our DFT code", "energy_above_hull_meV_per_atom": 0, "magnetic_order_without_4f_moments": "ferromagnetic", "kind_of_order_is_decided_in_this_method": false}, "notes_on_the_results": {"notes": ["Part of Nd 5d lies far down, among the s bands, which pull its lower mark down to −9.8 eV, and can pull its centre too, which comes out at −3.33 eV, so neither is given as a value.", "Within 1.5 eV of the Fermi level the density of states, per eV and atom and averaged over about 0.1 eV, is highest (1.45) at −1.05 eV. It stays above half of that from −2.53 to −0.68 eV. Within 1.5 eV of the Fermi level it is lowest (0.36) at +0.15 eV.", "The remaining notes are on the crystal's structure and ground state.", "Learned potentials relaxed some other structures of this formula and put them higher, and DFT didn't calculate them, so one may still be lower.", "The magnetic order is undecided, since the lowest states are too close to rank with confidence."]}, "run_times": {"this_property": ["Our DFT code, r²SCAN single point with density of states (5 atoms, 10×10×10 k-mesh, 18×18×18 k-mesh for the density of states, spin-polarised): 19 s on 16 vCPUs (AMD EPYC)."]}}